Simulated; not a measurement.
{"formula": "Bi2FeSbO8", "space_group": "Cmmm", "property": "band gap", "method": {"name": "HSE06, without phonons or spin–orbit coupling", "program": "dft", "known_error": "In our tests HSE06 left no gap in two magnets that are measured to have one of about 1 eV or more."}, "notes": ["The calculation keeps the crystal's symmetry, so it could miss a gap that needs orbitals or charges to order, or atoms to pair.", "The remaining notes are on the crystal's structure and ground state.", "r²SCAN+U can choose the wrong magnetic order, or give one to a crystal that really has none."], "caution": "Some of these results are doubtful; see the notes after them.", "structure": {"cell": {"a": 6.853, "b": 6.957, "c": 6.632}, "sites": [["Bi", "4k", 0, 0, 0.2449], ["Fe", "2b", 0.5, 0, 0], ["Sb", "2c", 0.5, 0, 0.5], ["O", "4g", 0.2152, 0, 0], ["O", "4h", 0.21, 0, 0.5], ["O", "8n", 0, 0.32, 0.261]], "relaxed_in": "r²SCAN+U (U = 2.5 eV on Fe)", "starting_structure": "a calculated one from the Alexandria database"}, "values": {"band_gap_eV": 0.0, "sizes_of_the_largest_moments_within_atomic_spheres_μB": {"Fe": 3.96, "O": 0.12}}, "ground_state": {"method": "r²SCAN+U", "program": "dft", "energy_above_hull_meV_per_atom": 124, "band_gap_eV": 0.0, "band_gap_with_spin_orbit_eV": 0.0, "magnetic_order": "ferromagnetic", "kind_of_order_is_decided_in_this_method": false}, "notes_on_the_results": {"notes": ["Neither spin has a gap at the Fermi level in HSE06.", "HSE06's run for the gap ends with other moments than the ground state's: the net moment per formula unit goes from 4.18 to 3.59 μB.", "The remaining notes are on the crystal's structure and ground state.", "The magnetic order is undecided, since the lowest states are too close to rank with confidence.", "The crystal comes out as a metal with its U, which suits insulators: a U favours moments, and an order of charges or orbitals that would open a gap can be missed."]}, "run_times": {"this_property": ["HSE06 single point with band energies, 2 runs (12 atoms, 108 k-points, bands at 8 k-points, spin-polarised): 5.4 to 5.5 min each on 16 vCPUs (AMD EPYC).", "PBEsol+U single point, 2 runs (12 atoms, 3×3×3 k-mesh, spin-polarised): 6 s each on 4 vCPUs (AMD EPYC).", "PBEsol+U search for the lowest filling of the orbitals (12 atoms, 3×3×3 k-mesh, spin-polarised, light settings): 5 s on 4 vCPUs (AMD EPYC).", "Together these used 2.9 vCPU-hours."]}}